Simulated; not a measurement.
{"formula": "CuZn13", "space_group": "C2/m", "property": "optical response and colour of a metal", "method": {"name": "r²SCAN", "program": "dft", "known_error": "In our tests on 21 metals, its reflectance near 633 nm missed the measured one by 4 percentage points in the median, but by 19 to 28 in copper, TiN and AuAl₂, and in an earlier test by 38 in VN."}, "notes": ["The spectrum is that of independent particles, without local fields or spin–orbit coupling. The free electrons' damping isn't calculated, but taken as 0.1 eV. The transitions between bands are smeared by 0.1 eV, and their lifetimes, which would smooth peaks and dips, are left out.", "A reflectance is a flat surface's at normal incidence, and the colour is that of its mirror reflection in daylight. They and ε are means over polarisations. The film is free-standing and has that mean ε, and the sunlight is AM1.5G. The sphere is far smaller than the wavelength, and a value for a range is a mean over photon energy.", "The lowest plasmon is taken as the first energy at which ε₁ rises through zero with an ε₂ under 2, or under 5 if that zero is sharp. The strongest peak of energy loss can lie far higher. Over 8 eV ε₁ often grazes zero, so the plasmon can be many eV wide, and another zero could have counted. Its energy hasn't been tested against measurement."], "structure": {"cell": {"a": 10.724, "b": 7.372, "c": 5.111, "beta": 102.13}, "sites": [["Cu", "2a", 0, 0, 0], ["Zn", "2c", 0, 0, 0.5], ["Zn", "4i", 0.2193, 0, 0.8553], ["Zn", "4i", 0.3912, 0, 0.5783], ["Zn", "8j", 0.0849, 0.3076, 0.8302], ["Zn", "8j", 0.1758, 0.1784, 0.3079]], "relaxed_in": "r²SCAN", "starting_structure": "a calculated one, made by putting other elements into a structure from the Materials Project or the Crystallography Open Database and relaxing it with the learned potential PET-OMat"}, "values": {"unscreened_plasma_energy_of_free_electrons_eV": 6.58, "least_unscreened_plasma_energy_over_polarisations_eV": 6.02, "polarisation_of_plasmon_and_onset": "in the direction in which the crystal conducts best", "lowest_plasmon_eV": 12.41, "interband_onset_eV": null, "reflectance_percent": {"450 nm": 81, "550 nm": 80, "633 nm": 80, "650 nm": 80}, "permittivity_at_633_nm": {"ε1": -34, "ε2": 37}, "interband_ε2": {"0.5 eV": 154, "0.75 eV": 86, "1 eV": 67, "1.25 eV": 68, "1.5 eV": 56, "2 eV": 35, "3 eV": 12, "5 eV": 2.4}, "plasmonic_quality_−ε1/ε2_at_633_nm": 0.9, "colour_CIELAB": {"L*": 92, "a*": 0, "b*": -1, "C*": 1}, "sunlight_absorbed_by_an_opaque_piece_percent": 20, "daylight_through_a_10_nm_film_percent": 9, "width_of_hyperbolic_range_eV": 0.0, "absorption_of_a_small_sphere_in_water_um2_per_um3": {"400 to 700 nm": 5.6, "700 to 1350 nm": 1.8}, "mean_interband_ε2_from_800_to_2500_nm": 80}, "ground_state": {"method": "r²SCAN", "program": "dft", "energy_above_hull_meV_per_atom": 28, "magnetic_order": "none"}, "notes_on_the_results": {"notes": ["The free electrons' plasma energy is 6.58 eV (7.1 nearly perpendicular to the ab plane, 6.6 along b and 6.0 at 8° from a). The plasmon is given for light polarised in the direction in which the crystal conducts best. With the transitions between bands, the lowest plasmon lies at 12.41 eV, where that polarisation's ε₁ rises through zero and ε₂, with the free electrons' part, is 0.85.", "For light polarised in the direction in which the crystal conducts best, the ε₂ of the transitions between bands is already over 1 at 0.3 eV, the lowest energy that is looked at, so no onset is given. A clear window, in which it stays under 1 just above the plasmon, is looked for only where the plasmon lies under 5 eV.", "At 633 nm, depending on the polarisation, the reflectance runs from 79 to 82%, a contrast of 3 points.", "The absorption of a small sphere of it in water has no strong, clear peak between 0.5 and 5 eV, but rises to 79 μm² per μm³ by 5 eV. The sphere's plasmon needs ε₁ near −3.5 and a small ε₂."]}, "run_times": {"this_property": ["r²SCAN single point with independent-particle optics (14 atoms, 324 k-points, 152 bands, k·p interpolation between the k-points): 72 s on 16 vCPUs (AMD EPYC)."]}}